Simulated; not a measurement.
{"formula": "ScCr2S4", "space_group": "Imma", "property": "magnetocrystalline anisotropy and orbital moments", "method": {"name": "r²SCAN with spin–orbit coupling, in the projected form, by second variation, summed by tetrahedra, without the spins' canting", "program": "dft", "known_error": "On 20 ferromagnetic metals in our tests, given their measured structures and orders, it had the measured easy direction for 16 and the anisotropy constant within a factor of two for 10, but another order can reverse its sign. r²SCAN has no unique form for spins that can tilt. On 60 random magnets with small cells, in the DFT code but with smearing, older PAW data and coarser k-meshes, the spin–orbit part in its multicollinear form, which we trust less, differed from the projected form's by a median of 21%, and had the other sign for 6."}, "notes": ["The anisotropy field is 2K/M, the magnetic hardness is √(K/μ₀M²), and the bound on the energy product is for a coercivity as large as that field.", "The anisotropy is for 0 K, and includes the dipolar energy. We haven't tested the orbital moments against measurements.", "An element's sites are numbered as they come in the structure.", "The remaining notes are on the crystal's structure and ground state.", "Without a U, r²SCAN can turn an insulating sulfide or selenide with moments into a metal, as r²SCAN did GaV₄S₈ in our tests, though most such metals had no gap in HSE06 either.", "r²SCAN can give a metal moments that are too large, or that the real one lacks, and can choose the wrong order."], "caution": "The crystal's structure or ground state is in some doubt; see the notes after the results.", "structure": {"cell": {"a": 7.295, "b": 8.216, "c": 8.662}, "sites": [["Sc", "4e", 0, 0.25, 0.7191], ["Cr", "4a", 0, 0, 0], ["Cr", "4c", 0.25, 0.25, 0.25], ["S", "8h", 0, 0.0589, 0.2673], ["S", "8i", 0.2203, 0.25, 0.9596]], "relaxed_in": "r²SCAN", "starting_structure": "a calculated one from the Alexandria database"}, "values": {"anisotropy_constant_MJ_per_m3": 0.071, "anisotropy_energy_meV_per_magnetic_atom": 0.029, "easy_axis": "a", "hard_axis": "c", "direction_is_clear_of_the_k_point_error": true, "anisotropy_field_T": 0.28, "magnetic_hardness_parameter": 0.48, "bound_on_the_energy_product_kJ_per_m3": 78, "spin_magnetisation_T": 0.63, "orbital_moments_μB": {"spins along a": {"Cr1": -0.018, "Cr2": -0.018}, "spins along b": {"Cr1": -0.018, "Cr2": -0.017}}}, "ground_state": {"method": "r²SCAN", "program": "dft", "energy_above_hull_meV_per_atom": 67, "magnetic_order": "ferromagnetic", "kind_of_order_is_decided_in_this_method": false}, "notes_on_the_results": {"notes": ["Spin–orbit coupling is added to the collinear state by second variation. In r²SCAN the spin moments within atomic spheres are Sc 0.12, Cr1 3.18, Cr2 2.98, S1 −0.05, S2 −0.05 μB.", "The easiest direction is a. Spins along b cost 0.0288 meV per magnetic atom more, and along c, the hardest, 0.0894. The barrier between the first two is K = 0.071 MJ/m³.", "In meV per magnetic atom, the energy along b less that along a is made of +0.0299 from spin–orbit coupling in second variation with smearing, −0.0001 from removing the smearing and −0.0009 from the dipolar fields between the atoms (without a sample's shape). Half the change in each element's spin–orbit energy is Sc +0.0046, Cr +0.0287, S −0.0032. That splits what two elements cause together equally between them, and would add up to the first part if second order were exact.", "Orbital moments are means over a site's atoms, projected on orthogonalised (Löwdin) atomic orbitals, in second variation, and positive where parallel to the atom's spin.", "The dipolar part is summed over the spin density of the run without spin–orbit coupling. It leaves out each atom's field on itself, taking an atom to be all the points that lie nearest to it. With touching spheres as the atoms, it would be +0.0004 meV per magnetic atom, in place of −0.0009.", "In its projected form, r²SCAN sees the spin density only along the direction that is being tested, so a tilt of the spins away from that direction has no exchange field. Symmetry lets the spins cant when they lie along some of these directions. The projected form leaves out the energy of that canting, which can exceed the whole anisotropy, and reverse its sign.", "The finest k-mesh has 1,536 points. The directions' energies are summed on it by tetrahedra, which have no smearing but converge more slowly with the k-mesh. The density, the spin and orbital moments and the elements' shares have a Gaussian smearing of 0.1 eV. The PAW data and the cutoff, of 528 eV, are the defaults of the DFT code.", "The remaining notes are on the crystal's structure and ground state.", "The magnetic order is undecided, since the lowest states are too close to rank with confidence."]}, "run_times": {"this_property": ["r²SCAN single point (14 atoms, 192 k-points, spin-polarised): 28 s on 4 vCPUs (Intel Xeon).", "NumPy and SciPy, dipolar sum over the spin density: 10 s on 4 vCPUs (Intel Xeon).", "r²SCAN single point with force-theorem magnetic anisotropy, continued from the converged state, 2 runs (14 atoms, 192 k-points, spin-polarised): 79 s and 4.3 min (1,536-point k-mesh for the non-self-consistent bands) on 4 vCPUs (Intel Xeon).", "Together these used 25 vCPU-minutes."]}}